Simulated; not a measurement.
{"series": "Gases in amorphous As₂Se₃", "what_changes": "the gas", "about": "These values are gathered from the members' own records, and the series may have further members that aren't given here. A pair of members is compared in the methods that have both. The methods disagree on it if two put it in opposite orders, each by more than any stated margin, and it's otherwise too close to tell if one is within that margin. Signs are counted likewise. A percentage is null where the mean size is within the margin. Agreement between methods doesn't show that they're right.", "quantities": [{"quantity": "the energy of solution at the lowest site, above the free gas, in eV", "methods_and_checks": ["Plane-wave PAW DFT in VASP 6.6.1, at Γ, as medians over up to five periodic amorphous cells of about 100 to 150 atoms, each with one whole, neutral molecule or atom of the gas. The cells were quenched by a learned potential, or built by bond switching with an assumed chemistry, and then relaxed by DFT. A learned potential proposed the sites and paths, with N₂ standing in for O₂ and NO, and r²SCAN+rVV10 converged those that decide. The other methods are single points at its structures, and r²SCAN alone lacks long-range dispersion. There is no zero-point or thermal term. Only the whole gas is followed. One that reacts with a film may be held more tightly, or pass through in another form, which these values leave out. r²SCAN+rVV10's medians, with zero-point energy, were compared with measurements by marks that were set beforehand. For He, Ne, H₂, O₂, Ar and N₂ in plain, melt-quenched amorphous SiO₂ they're 0.07 eV from silica glass's heats of solution on average, and five bind too strongly. That passes the mark of 0.1 eV, but is 64% of their mean size, so it shows little more than that they're small. SiO₂ of ordinary density that was built by bond switching does the same. No other member was checked."], "members": [{"member": "He", "note": "In 5 of 5 cells, r²SCAN+rVV10 gives 0.03, 0.02, 0.04, -0.01 and -0.01.", "PBE0-D3(BJ)": 0.0}, {"member": "Ar", "note": "In 5 of 5 cells, r²SCAN+rVV10 gives -0.06, -0.02, 0.02, -0.16 and -0.17.", "rev-vdW-DF2": -0.03, "PBE0-D3(BJ)": -0.08, "r²SCAN": 0.17}, {"member": "H₂", "note": "In 5 of 5 cells, r²SCAN+rVV10 gives -0.07, -0.07, -0.05, -0.11 and -0.09.", "r²SCAN+rVV10": -0.07, "rev-vdW-DF2": -0.07, "PBE0-D3(BJ)": -0.14}, {"member": "HF", "note": "In 5 of 5 cells, r²SCAN+rVV10 gives -0.53, -0.50, -0.52, -0.54 and -0.56.", "rev-vdW-DF2": -0.49}, {"member": "H₂O", "note": "In 5 of 5 cells, r²SCAN+rVV10 gives -0.53, -0.51, -0.60, -0.65 and -0.61.", "r²SCAN+rVV10": -0.6}, {"member": "NH₃", "note": "In 5 of 5 cells, r²SCAN+rVV10 gives -0.56, -0.54, -0.74, -0.80 and -0.60. Doubts: the film settled round the gas.", "r²SCAN+rVV10": -0.6, "PBE0-D3(BJ)": -0.64}, {"member": "CH₄", "note": "In 5 of 5 cells, r²SCAN+rVV10 gives -0.12, -0.06, -0.01, -0.26 and -0.19.", "rev-vdW-DF2": -0.1, "PBE0-D3(BJ)": -0.23, "r²SCAN": 0.17}, {"member": "CO", "note": "In 5 of 5 cells, r²SCAN+rVV10 gives -0.10, -0.16, -0.12, -0.26 and -0.22.", "r²SCAN+rVV10": -0.16, "rev-vdW-DF2": -0.13, "PBE0-D3(BJ)": -0.22, "r²SCAN": 0.1}, {"member": "N₂", "note": "In 5 of 5 cells, r²SCAN+rVV10 gives -0.10, -0.06, 0.03, -0.16 and -0.16.", "r²SCAN+rVV10": -0.1, "rev-vdW-DF2": -0.1, "PBE0-D3(BJ)": -0.19, "r²SCAN": 0.16}, {"member": "NO", "note": "In 5 of 5 cells, r²SCAN+rVV10 gives -0.31, -0.35, -0.36, -0.34 and -0.32.", "r²SCAN+rVV10": -0.34, "rev-vdW-DF2": -0.37, "PBE0-D3(BJ)": -0.19, "r²SCAN": -0.1}, {"member": "O₂", "note": "In 5 of 5 cells, r²SCAN+rVV10 gives -0.16, -0.18, -0.13, -0.21 and -0.23.", "r²SCAN+rVV10": -0.18, "rev-vdW-DF2": -0.17, "PBE0-D3(BJ)": -0.09}, {"member": "CO₂", "note": "In 5 of 5 cells, r²SCAN+rVV10 gives -0.20, -0.29, -0.09, -0.46 and -0.41.", "rev-vdW-DF2": -0.19}]}, {"quantity": "the barrier to permeation, which is the highest energy on the lowest endless path minus the free gas's, in eV", "methods_and_checks": ["Plane-wave PAW DFT in VASP 6.6.1, at Γ, as medians over up to five periodic amorphous cells of about 100 to 150 atoms, each with one whole, neutral molecule or atom of the gas. The cells were quenched by a learned potential, or built by bond switching with an assumed chemistry, and then relaxed by DFT. A learned potential proposed the sites and paths, with N₂ standing in for O₂ and NO, and r²SCAN+rVV10 converged those that decide. The other methods are single points at its structures, and r²SCAN alone lacks long-range dispersion. There is no zero-point or thermal term. Only the whole gas is followed. One that reacts with a film may be held more tightly, or pass through in another form, which these values leave out. r²SCAN+rVV10's medians, with zero-point energy, were compared with measurements by marks that were set beforehand. Plain, melt-quenched amorphous SiO₂ passes, against silica glass. For He, Ne, H₂, O₂, Ar and N₂ the barriers to diffusion are off by 0.11 eV (14%) on average, and the permeabilities, at 200 to 1,000 °C, by a factor of 5. With Kr too, the permeabilities' activation energies are off by 0.16 eV (19%). Ar's barriers are too high, and O₂'s and N₂'s too low. SiO₂ of ordinary density that was built by bond switching is too open: its permeabilities are about 30 times too high, and their activation energies just miss their mark of 25%. A looser set of four barriers to diffusion, whose real films may differ from these cells, is off by 44%, and misses its mark of 35%. He's in amorphous ZrSiO₄ is within 1%, and water's is too low by under 10% in SiO₂ and by about a quarter in porous SiCOH, but H₂'s in hydrogenated carbon is six times too high. Against membranes that probably have pores or defects, with no mark, the activation energies of He and H₂ in SiC:H are six to eight times too high, and in the most methylated SiCOH, He's is about 20% too high and CO₂'s a third of the measured one. So a deposited film may pass a gas far more easily than these cells do. No other member was checked."], "members": [{"member": "He", "note": "In 5 of 5 cells, r²SCAN+rVV10 gives 0.51, 0.55, 0.48, 0.43 and 0.33. Doubts: a lower path may have been missed."}, {"member": "Ar", "note": "Doubts: a lower path may have been missed."}, {"member": "H₂", "note": "In 5 of 5 cells, r²SCAN+rVV10 gives 0.52, 0.53, 0.54, 0.45 and 0.29. Doubts: a lower path may have been missed.", "r²SCAN+rVV10": 0.52}, {"member": "HF", "note": "In 5 of 5 cells, r²SCAN+rVV10 gives 0.28, 0.25, 0.30, 0.02 and 0.05. Doubts: a lower path may have been missed.", "rev-vdW-DF2": 0.22, "PBE0-D3(BJ)": 0.27}, {"member": "H₂O", "note": "In 5 of 5 cells, r²SCAN+rVV10 gives 0.31, 0.40, 0.25, 0.06 and -0.04. Doubts: a cell's value may be too low; a lower path may have been missed.", "rev-vdW-DF2": 0.26, "PBE0-D3(BJ)": 0.2}, {"member": "NH₃", "note": "In 5 of 5 cells, r²SCAN+rVV10 gives 0.57, 0.35, 0.42, 0.39 and 0.12. Doubts: a cell's value may be too low; a lower path may have been missed; the film settled round the gas.", "rev-vdW-DF2": 0.27, "PBE0-D3(BJ)": 0.32, "r²SCAN": 0.64}, {"member": "CH₄", "note": "Doubts: a cell's value may be too low; a lower path may have been missed.", "r²SCAN": 1.39}, {"member": "CO", "note": "In 5 of 5 cells, r²SCAN+rVV10 gives 0.86, 0.88, 0.84, 0.67 and 0.53. Doubts: a lower path may have been missed; a cell's value may be too low.", "r²SCAN": 1.1}, {"member": "N₂", "note": "Doubts: a cell's value may be too low; a lower path may have been missed; a relaxation failed; a cell's highest top wasn't reached."}, {"member": "NO", "note": "In 5 of 5 cells, r²SCAN+rVV10 gives 0.57, 0.51, 0.44, 0.35 and 0.39. Doubts: a lower path may have been missed; a relaxation failed; the gas is partly an ion; a cell's highest top wasn't reached."}, {"member": "O₂", "note": "In 5 of 5 cells, r²SCAN+rVV10 gives 0.70, 0.67, 0.86, 0.57 and 0.57. Doubts: a lower path may have been missed; a relaxation failed; a cell's highest top wasn't reached; a cell's value may be too low.", "rev-vdW-DF2": 0.5, "PBE0-D3(BJ)": 0.79}, {"member": "CO₂", "note": "In 5 of 5 cells, r²SCAN+rVV10 gives 0.93, 0.92, 0.90, 0.77 and 0.36. Doubts: a lower path may have been missed."}]}, {"quantity": "the barrier to diffusion, which is the highest energy on the lowest endless path minus the lowest site's, in eV", "methods_and_checks": ["Plane-wave PAW DFT in VASP 6.6.1, at Γ, as medians over up to five periodic amorphous cells of about 100 to 150 atoms, each with one whole, neutral molecule or atom of the gas. The cells were quenched by a learned potential, or built by bond switching with an assumed chemistry, and then relaxed by DFT. A learned potential proposed the sites and paths, with N₂ standing in for O₂ and NO, and r²SCAN+rVV10 converged those that decide. The other methods are single points at its structures, and r²SCAN alone lacks long-range dispersion. There is no zero-point or thermal term. Only the whole gas is followed. One that reacts with a film may be held more tightly, or pass through in another form, which these values leave out. r²SCAN+rVV10's medians, with zero-point energy, were compared with measurements by marks that were set beforehand. Plain, melt-quenched amorphous SiO₂ passes, against silica glass. For He, Ne, H₂, O₂, Ar and N₂ the barriers to diffusion are off by 0.11 eV (14%) on average, and the permeabilities, at 200 to 1,000 °C, by a factor of 5. With Kr too, the permeabilities' activation energies are off by 0.16 eV (19%). Ar's barriers are too high, and O₂'s and N₂'s too low. SiO₂ of ordinary density that was built by bond switching is too open: its permeabilities are about 30 times too high, and their activation energies just miss their mark of 25%. A looser set of four barriers to diffusion, whose real films may differ from these cells, is off by 44%, and misses its mark of 35%. He's in amorphous ZrSiO₄ is within 1%, and water's is too low by under 10% in SiO₂ and by about a quarter in porous SiCOH, but H₂'s in hydrogenated carbon is six times too high. Against membranes that probably have pores or defects, with no mark, the activation energies of He and H₂ in SiC:H are six to eight times too high, and in the most methylated SiCOH, He's is about 20% too high and CO₂'s a third of the measured one. So a deposited film may pass a gas far more easily than these cells do. No other member was checked."], "members": [{"member": "He", "note": "In 5 of 5 cells, r²SCAN+rVV10 gives 0.48, 0.53, 0.44, 0.43 and 0.34. Doubts: a lower path may have been missed."}, {"member": "Ar", "note": "Doubts: a lower path may have been missed.", "PBE0-D3(BJ)": 1.0}, {"member": "H₂", "note": "In 5 of 5 cells, r²SCAN+rVV10 gives 0.59, 0.61, 0.59, 0.57 and 0.38. Doubts: a lower path may have been missed."}, {"member": "HF", "note": "In 5 of 5 cells, r²SCAN+rVV10 gives 0.81, 0.76, 0.82, 0.56 and 0.62. Doubts: a lower path may have been missed.", "rev-vdW-DF2": 0.66, "r²SCAN": 0.74}, {"member": "H₂O", "note": "In 5 of 5 cells, r²SCAN+rVV10 gives 0.84, 0.91, 0.85, 0.71 and 0.58. Doubts: a cell's value may be too low; a lower path may have been missed.", "r²SCAN": 0.83}, {"member": "NH₃", "note": "Doubts: a cell's value may be too low; a lower path may have been missed; the film settled round the gas."}, {"member": "CH₄", "note": "Doubts: a cell's value may be too low; a lower path may have been missed."}, {"member": "CO", "note": "Doubts: a lower path may have been missed; a cell's value may be too low.", "rev-vdW-DF2": 0.79}, {"member": "N₂", "note": "Doubts: a cell's value may be too low; a lower path may have been missed; a relaxation failed; a cell's highest top wasn't reached."}, {"member": "NO", "note": "In 5 of 5 cells, r²SCAN+rVV10 gives 0.88, 0.86, 0.80, 0.69 and 0.72. Doubts: a lower path may have been missed; a relaxation failed; the gas is partly an ion; a cell's highest top wasn't reached.", "r²SCAN": 0.79}, {"member": "O₂", "note": "In 5 of 5 cells, r²SCAN+rVV10 gives 0.86, 0.85, 0.98, 0.77 and 0.81. Doubts: a lower path may have been missed; a relaxation failed; a cell's highest top wasn't reached; a cell's value may be too low."}, {"member": "CO₂", "note": "Doubts: a lower path may have been missed.", "r²SCAN": 1.15}]}]}